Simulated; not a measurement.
{"formula": "CsTlHg2Cl6", "space_group": "C2/c", "property": "Bader charges", "method": {"name": "r²SCAN+rVV10, with Bader's analysis of the density", "program": "our DFT code", "known_error": "In our tests on over 100 crystals, our DFT code's and VASP's mean charges of an element differed by 0.01 e in the median, and by about 0.3 e at most, in perchlorates, where our DFT code's match a calculation with all the electrons."}, "notes": ["Sites are numbered by element in the order of the structure's list, and are given only where an element's atoms differ by 0.05 e or more.", "A Bader charge is not an oxidation state: in a salt it's usually smaller, and in an alloy it also counts how the atoms share the space.", "Our own script averages the atoms' charges, and gives any maximum of the density on a bond between two like atoms of a non-metal or metalloid to those atoms.", "The values leave out spin–orbit coupling.", "The remaining notes are on the crystal's structure and ground state.", "Without spin–orbit coupling, the gap in r²SCAN+rVV10 of a halide of Tl or Pb is typically about 10% too narrow."], "caution": "The crystal's structure or ground state is in some doubt; see the notes after the results.", "structure": {"cell": {"a": 15.084, "b": 11.717, "c": 7.288, "beta": 102.33}, "sites": [["Cs", "4e", 0, 0.1818, 0.25], ["Tl", "4e", 0, 0.5416, 0.25], ["Hg", "8f", 0.24, 0.4052, 0.1822], ["Cl", "8f", 0.1342, 0.0211, 0.6046], ["Cl", "8f", 0.1355, 0.2867, -0.0217], ["Cl", "8f", 0.1505, 0.3945, 0.5076]], "relaxed_in": "r²SCAN+rVV10", "starting_structure": "a calculated one from the Alexandria database"}, "values": {"mean_charges_e": {"Cs": 0.87, "Tl": 0.72, "Hg": 0.91, "Cl": -0.57}, "charges_of_unlike_sites_e": {"Cl1": -0.52, "Cl2": -0.52, "Cl3": -0.67}, "mean_basin_volumes_Å3": {"Cs": 36.8, "Tl": 29.9, "Hg": 23.6, "Cl": 31.9}}, "ground_state": {"method": "r²SCAN+rVV10", "program": "our DFT code", "energy_above_hull_meV_per_atom": 67, "magnetic_order": "none"}, "notes_on_the_results": {"notes": ["The basins leave out 3% of the cell, where the density is under 0.001 electrons per bohr³.", "The remaining notes are on the crystal's structure and ground state.", "The crystal's relaxation moved far from the starting structure."]}, "run_times": {"this_property": ["Our DFT code, r²SCAN+rVV10 single point with Bader charges (20 atoms, 75 k-points): 16 s on 16 vCPUs (Intel Xeon)."]}}